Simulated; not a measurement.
{"material": "Pb(111) on NbSi₂(0001) (C40 structure)", "family": "metal films on silicides and a germanide", "design": {"metal": "Pb(111)", "substrate": "NbSi2(0001)"}, "interface": "Pb(111) on NbSi₂(0001) (C40 structure)", "metal_structure": "fcc", "model": "A clean film on a clean face, at 0 K. It is strained to a common cell with at least six of its atoms to a layer, and never to a smaller one or a multiple of that, even where the two lattices match, so it usually meets the face at many different sites. The work of adhesion is the work to part them, or twice the metal's surface energy if that is less. The contact angle follows from it by the Young–Dupré equation.", "method": "r²SCAN+rVV10 with PAW at 450 eV, in the DFT code. The learned potential PET-MAD searched for the face's reconstruction and the film's placing, and DFT relaxed the lowest that it found, with the ceramic's lower half held and the film's outer layers rigid. There is no dipole correction. Each material's crystal and surface energy, and an insulator's band edges, were calculated once beforehand, and aren't among this design's timed runs.", "check_against_measurements": {"summary": "No measurement of wetting was found for these crystals, so the values are unchecked. On insulating oxides and halides, the same method's changes were 0.73 J/m² off, against 0.84 for predicting none.", "properties": {}}, "known_limit": "The work to part is the strained film's, while the metal's surface energy is the unstrained one. The contact angle, the cap on the work of adhesion and any interface energy therefore mix the two, and may be biased where the strain changes the film's area by over 5%, as it does in this cell. The size of that bias wasn't calculated.", "work_of_adhesion_J_per_m2": 0.93, "work_to_part_J_per_m2": 1.7, "work_to_part_before_sides_relax_J_per_m2": 1.93, "work_to_part_by_PET_MAD_J_per_m2": 1.34, "given_back_as_sides_relax_J_per_m2": {"film": 0.17, "ceramic": 0.07}, "contact_angle_degrees": 0, "metal_surface_energy_J_per_m2": 0.47, "ceramic_surface_energy_mean_of_both_faces_J_per_m2": 2.64, "first_layer_above_highest_ceramic_atom_angstrom": 2.48, "first_layer_to_nearest_ceramic_atom": {"Pb–Nb": {"least_angstrom": 2.91, "mean_angstrom": 3.11, "film_atoms": 7, "film_atoms_near_the_least": 6, "near_means_within_angstrom": 0.35}, "Pb–Si": {"least_angstrom": 2.75, "mean_angstrom": 2.97, "film_atoms": 7, "film_atoms_near_the_least": 5, "near_means_within_angstrom": 0.35}}, "in_the_top_angstrom_of_a_cell_of_the_bare_face": "2 Si and 1 Nb", "area_angstrom2": 79.3, "film_principal_strains": [0.0322, 0.0322], "angle_as_laid_between_film_shortest_in_plane_bond_and_face_shortest_repeat_degrees": 19.1, "k_mesh": [3, 3, 1], "crystals": ["NbSi₂ is indexed in P6222, with a = 4.783 Å, c = 6.579 Å, as DFT relaxed it. It started from the Crystallography Open Database's entry 1532204, which PET-MAD relaxed first."], "structure_relaxed_by_PET_MAD": {"cell_angstrom": [[9.567, 0.0, 0.0], [-4.783, 8.285, 0.0], [0.0, 0.0, 33.242]], "elements": ["Nb", "Nb", "Nb", "Nb", "Si", "Si", "Si", "Si", "Si", "Si", "Si", "Si", "Nb", "Nb", "Nb", "Nb", "Si", "Si", "Si", "Si", "Si", "Si", "Si", "Si", "Nb", "Nb", "Nb", "Nb", "Si", "Si", "Si", "Si", "Si", "Si", "Si", "Si", "Nb", "Nb", "Nb", "Nb", "Si", "Si", "Si", "Si", "Si", "Si", "Si", "Si", "Nb", "Nb", "Nb", "Nb", "Si", "Si", "Si", "Si", "Si", "Si", "Si", "Si", "Nb", "Nb", "Nb", "Nb", "Si", "Si", "Si", "Si", "Si", "Si", "Si", "Si", "Pb", "Pb", "Pb", "Pb", "Pb", "Pb", "Pb", "Pb", "Pb", "Pb", "Pb", "Pb", "Pb", "Pb", "Pb", "Pb", "Pb", "Pb", "Pb", "Pb", "Pb", "Pb", "Pb", "Pb", "Pb", "Pb", "Pb", "Pb"], "positions_angstrom": [[1.197, 2.074, 5.577], [-1.195, 6.216, 5.577], [5.98, 2.074, 5.577], [3.588, 6.216, 5.577], [3.56, 0.678, 5.501], [1.168, 4.82, 5.501], [8.343, 0.678, 5.501], [5.952, 4.82, 5.501], [-1.166, 3.471, 5.5], [-3.558, 7.613, 5.5], [3.618, 3.471, 5.5], [1.226, 7.613, 5.5], [-1.196, 2.073, 7.74], [-3.588, 6.215, 7.74], [3.588, 2.073, 7.74], [1.196, 6.215, 7.74], [1.266, 3.479, 7.698], [-1.125, 7.622, 7.698], [6.05, 3.479, 7.698], [3.658, 7.622, 7.698], [1.125, 0.667, 7.698], [-1.267, 4.809, 7.698], [5.908, 0.667, 7.698], [3.516, 4.809, 7.698], [2.392, 0.0, 9.91], [0.0, 4.142, 9.91], [7.175, 0.0, 9.91], [4.783, 4.142, 9.91], [-0.0, 1.315, 9.91], [-2.392, 5.458, 9.91], [4.783, 1.315, 9.91], [2.392, 5.458, 9.91], [2.392, 2.828, 9.91], [0.0, 6.97, 9.91], [7.175, 2.828, 9.91], [4.783, 6.97, 9.91], [1.194, 2.07, 12.117], [-1.198, 6.214, 12.11], [5.978, 2.071, 12.112], [3.587, 6.211, 12.104], [3.639, 0.653, 12.104], [1.252, 4.792, 12.105], [8.423, 0.656, 12.098], [6.035, 4.795, 12.1], [-1.25, 3.49, 12.098], [-3.644, 7.633, 12.1], [3.534, 3.482, 12.099], [1.138, 7.63, 12.098], [-1.196, 2.07, 14.273], [-3.582, 6.215, 14.27], [3.594, 2.072, 14.28], [1.2, 6.211, 14.273], [1.253, 3.49, 14.325], [-1.155, 7.642, 14.315], [6.05, 3.494, 14.312], [3.619, 7.643, 14.278], [1.154, 0.651, 14.32], [-1.226, 4.786, 14.311], [5.917, 0.648, 14.307], [3.568, 4.778, 14.286], [2.367, 0.002, 16.511], [0.026, 4.15, 16.5], [7.135, -0.05, 16.468], [4.84, 4.172, 16.486], [-0.062, 1.264, 16.457], [-2.292, 5.578, 16.47], [4.833, 1.388, 16.515], [2.488, 5.483, 16.451], [2.451, 2.873, 16.479], [-0.076, 6.896, 16.488], [7.11, 2.695, 16.489], [4.695, 6.936, 16.435], [8.735, 8.322, 19.198], [5.661, 6.62, 19.01], [10.911, 5.843, 18.995], [5.896, 10.369, 18.902], [12.201, 9.039, 19.316], [2.937, 12.364, 19.047], [9.076, 11.61, 19.289], [10.535, 7.435, 22.124], [7.189, 6.236, 22.043], [13.157, 5.093, 22.013], [7.717, 9.799, 22.109], [4.43, 8.568, 22.016], [5.02, 12.146, 22.086], [11.153, 10.971, 22.019], [12.542, 7.052, 24.882], [9.125, 5.869, 24.882], [5.708, 4.685, 24.882], [9.809, 9.42, 24.882], [6.392, 8.236, 24.882], [7.075, 11.787, 24.882], [3.658, 10.603, 24.882], [8.442, 7.842, 27.742], [5.025, 6.658, 27.742], [11.175, 5.474, 27.742], [5.709, 10.209, 27.742], [11.859, 9.025, 27.742], [2.975, 12.576, 27.742], [9.125, 11.392, 27.742]]}, "structure_relaxed_by_DFT": {"cell_angstrom": [[9.567, 0.0, 0.0], [-4.783, 8.285, 0.0], [0.0, 0.0, 33.242]], "elements": ["Nb", "Nb", "Nb", "Nb", "Si", "Si", "Si", "Si", "Si", "Si", "Si", "Si", "Nb", "Nb", "Nb", "Nb", "Si", "Si", "Si", "Si", "Si", "Si", "Si", "Si", "Nb", "Nb", "Nb", "Nb", "Si", "Si", "Si", "Si", "Si", "Si", "Si", "Si", "Nb", "Nb", "Nb", "Nb", "Si", "Si", "Si", "Si", "Si", "Si", "Si", "Si", "Nb", "Nb", "Nb", "Nb", "Si", "Si", "Si", "Si", "Si", "Si", "Si", "Si", "Nb", "Nb", "Nb", "Nb", "Si", "Si", "Si", "Si", "Si", "Si", "Si", "Si", "Pb", "Pb", "Pb", "Pb", "Pb", "Pb", "Pb", "Pb", "Pb", "Pb", "Pb", "Pb", "Pb", "Pb", "Pb", "Pb", "Pb", "Pb", "Pb", "Pb", "Pb", "Pb", "Pb", "Pb", "Pb", "Pb", "Pb", "Pb"], "positions_angstrom": [[1.197, 2.074, 5.577], [-1.195, 6.216, 5.577], [5.98, 2.074, 5.577], [3.588, 6.216, 5.577], [3.56, 0.678, 5.501], [1.168, 4.82, 5.501], [8.343, 0.678, 5.501], [5.952, 4.82, 5.501], [-1.166, 3.471, 5.5], [-3.558, 7.613, 5.5], [3.618, 3.471, 5.5], [1.226, 7.613, 5.5], [-1.196, 2.073, 7.74], [-3.588, 6.215, 7.74], [3.588, 2.073, 7.74], [1.196, 6.215, 7.74], [1.266, 3.479, 7.698], [-1.125, 7.622, 7.698], [6.05, 3.479, 7.698], [3.658, 7.622, 7.698], [1.125, 0.667, 7.698], [-1.267, 4.809, 7.698], [5.908, 0.667, 7.698], [3.516, 4.809, 7.698], [2.392, 0.0, 9.91], [0.0, 4.142, 9.91], [7.175, 0.0, 9.91], [4.783, 4.142, 9.91], [0.0, 1.315, 9.91], [-2.392, 5.458, 9.91], [4.783, 1.315, 9.91], [2.392, 5.458, 9.91], [2.392, 2.828, 9.91], [0.0, 6.97, 9.91], [7.175, 2.828, 9.91], [4.783, 6.97, 9.91], [1.192, 2.071, 12.116], [-1.199, 6.213, 12.108], [5.976, 2.071, 12.106], [3.585, 6.212, 12.099], [3.637, 0.656, 12.108], [1.25, 4.787, 12.105], [8.42, 0.662, 12.099], [6.034, 4.795, 12.099], [-1.249, 3.486, 12.107], [-3.646, 7.638, 12.103], [3.533, 3.478, 12.101], [1.135, 7.631, 12.099], [-1.205, 2.068, 14.299], [-3.587, 6.217, 14.27], [3.585, 2.071, 14.302], [1.183, 6.206, 14.269], [1.24, 3.485, 14.33], [-1.159, 7.642, 14.319], [6.049, 3.497, 14.307], [3.612, 7.643, 14.276], [1.14, 0.656, 14.325], [-1.248, 4.783, 14.319], [5.892, 0.642, 14.305], [3.553, 4.781, 14.282], [2.359, 0.001, 16.49], [0.008, 4.151, 16.486], [7.103, -0.079, 16.444], [4.841, 4.189, 16.456], [-0.088, 1.216, 16.507], [-2.288, 5.624, 16.489], [4.841, 1.437, 16.538], [2.482, 5.483, 16.449], [2.453, 2.909, 16.521], [-0.103, 6.847, 16.498], [7.057, 2.634, 16.515], [4.674, 6.922, 16.441], [8.871, 8.456, 18.999], [5.79, 6.66, 18.952], [10.864, 5.814, 18.941], [5.921, 10.374, 18.804], [12.296, 8.862, 19.245], [2.88, 12.308, 18.918], [9.048, 11.826, 19.244], [10.481, 7.462, 22.01], [7.171, 6.278, 22.0], [13.197, 5.117, 22.037], [7.772, 9.786, 22.001], [4.406, 8.651, 22.005], [5.018, 12.204, 22.019], [11.245, 10.983, 21.914], [12.557, 7.05, 24.71], [9.14, 5.866, 24.71], [5.723, 4.682, 24.71], [9.823, 9.417, 24.71], [6.406, 8.233, 24.71], [7.09, 11.784, 24.71], [3.673, 10.6, 24.71], [8.456, 7.839, 27.571], [5.04, 6.655, 27.571], [11.19, 5.472, 27.571], [5.723, 10.206, 27.571], [11.873, 9.022, 27.571], [2.99, 12.573, 27.571], [9.14, 11.39, 27.571]]}, "work_of_adhesion_is_capped": "The calculated work to part is larger than the metal's own work of cohesion, so the work of adhesion is the latter. The work to part is the interface's, and a margin of under about 0.1 J/m² doesn't settle which would break first.", "run_times": ["search of a film's placings with PET-MAD (100 atoms): 52 s on 16 vCPUs (Intel Xeon).", "r²SCAN+rVV10 relaxation of a slab, 5 runs (28 to 100 atoms): 42 to 330 s each on 16 vCPUs (AMD EPYC, Intel Xeon)."]}